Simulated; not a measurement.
{"formula": "HfAuZn", "space_group": "P6_3/mmc", "property": "Mössbauer parameters", "of": {"nucleus": "197Au"}, "method": {"name": "r²SCAN", "program": "dft", "known_error": "Those of linear gold(I) were 11 to 38% too small, and those of square-planar gold(III) up to 1.9 mm/s off, most of all where the measured one is near zero."}, "notes": ["Spin–orbit coupling is left out, which can move the gradients at and beside Hf and Au. In our tests it moved some heavy elements' by next to nothing, and Bi's in Bi₂Se₃ by over half.", "The line was fitted to shifts from −1.47 to +2.45 mm/s, so one outside that range may be further off."], "structure": {"cell": {"a": 4.522, "c": 5.845}, "sites": [["Hf", "2a", 0, 0, 0], ["Au", "2c", "1/3", "2/3", 0.25], ["Zn", "2d", "1/3", "2/3", 0.75]], "relaxed_in": "r²SCAN", "starting_structure": "a calculated one from the Alexandria database"}, "values": {"sites": {"Au": {"isomer_shift_mm_per_s": null, "quadrupole_splitting_mm_per_s": 3.37, "Vzz_1e21_V_per_m2": 31.8, "asymmetry": 0, "Vzz_axis": "along c (towards a neighbouring Zn)"}}}, "ground_state": {"method": "r²SCAN", "program": "dft", "energy_above_hull_meV_per_atom": 20, "magnetic_order": "none"}, "notes_on_the_results": {"notes": ["The parameters are for atoms at rest. Velocities are for the γ ray of 77.3 keV. The splitting has the sign of eQVzz, for the ground level's tabulated quadrupole moment Q of +547 mb (Stone, IAEA, INDC(NDS)-0833, 2021).", "At Au the isomer shift comes out as +4.63 mm/s.", "By Löwdin's projections in the DFT code, Au's d orbitals hold 9.58 electrons, and dxy + dx²−y² − (dxz + dyz)/2 − dz² is −0.06, with z along the axis of Vzz. These counts move charge from anions to cations, so they compare only between sites with like neighbours, and to about 0.03 electron. A positive imbalance makes Vzz more positive, but uneven p orbitals, which aren't counted, often outweigh it.", "The isomer shift is against a source in Pt, from the density at the nucleus by a straight line that is fitted to the measured shifts of 12 sites. It misses those by nearly a fifth of their range, so the shift isn't given as a value.", "The remaining notes are on the crystal's structure and ground state.", "The crystal lies 20 meV per atom above another structure of this formula, one from OQMD in space group P-62m."]}, "run_times": {"this_property": ["r²SCAN single point with electric field gradients (6 atoms, 4,536 k-points): 67 s on 4 vCPUs (Intel Xeon).", "r²SCAN single point with electric field gradients on a coarser k-mesh as a check (6 atoms, 2,156 k-points): 18 s on 4 vCPUs (Intel Xeon).", "r²SCAN single point (6 atoms, 1,089 k-points): 24 s on 4 vCPUs (Intel Xeon).", "Together these used 7.3 vCPU-minutes."]}}